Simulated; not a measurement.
{"formula": "MnCo3B4", "space_group": "Pm", "property": "magnetocrystalline anisotropy and orbital moments", "method": {"name": "r²SCAN with spin–orbit coupling, in the projected form, by second variation, summed by tetrahedra", "program": "dft", "known_error": "On 20 ferromagnetic metals in our tests, given their measured structures and orders, it had the measured easy direction for 16 and the anisotropy constant within a factor of two for 10, but another order can reverse its sign. r²SCAN has no unique form for spins that can tilt. On 60 random magnets with small cells, in the DFT code but with smearing, older PAW data and coarser k-meshes, the spin–orbit part in its multicollinear form, which we trust less, differed from the projected form's by a median of 21%, and had the other sign for 6. In the projected form, second variation came within 10% of self-consistent runs for 56 of the 58 of those that had both."}, "notes": ["The anisotropy field is 2K/M, the magnetic hardness is √(K/μ₀M²), and the bound on the energy product is for a coercivity as large as that field.", "The anisotropy is for 0 K, and includes the dipolar energy. We haven't tested the orbital moments against measurements.", "An element's sites are numbered as they come in the structure.", "The remaining notes are on the crystal's structure and ground state.", "r²SCAN puts the magnetic metals Cr, Fe and Co too low in energy beside many of their compounds, so one that has been made can seem unstable, most of all where that element is among its competing phases.", "r²SCAN can give a metal moments that are too large, or that the real one lacks, and can choose the wrong order."], "values": {"anisotropy_constant_MJ_per_m3": 0.066, "anisotropy_energy_meV_per_magnetic_atom": 0.026, "easy_axis": "[1 0 0.23]", "hard_axis": "[−0.39 0 1]", "direction_is_clear_of_the_k_point_error": true, "anisotropy_field_T": 0.39, "magnetic_hardness_parameter": 0.68, "bound_on_the_energy_product_kJ_per_m3": 36, "spin_magnetisation_T": 0.42, "orbital_moments_μB": {"spins along [1 0 0.23]": {"Mn": 0.013, "Co1": -0.003, "Co2": 0.029, "Co3": -0.007}, "spins along b": {"Mn": 0.011, "Co1": -0.003, "Co2": 0.023, "Co3": 0.002}}}, "measured": ["Measured on Co0.75Mn0.25B (alloy, Pnma): saturation moment per atom 0.2646 μB (VSM)."], "structure": {"cell": {"a": 3.936, "b": 3.002, "c": 5.294, "beta": 90.93}, "sites": [["Mn", "1a", 0, 0, 0], ["Co", "1a", 0.2485, 0, 0.4946], ["Co", "1b", 0.4947, 0.5, 0.1418], ["Co", "1b", 0.7524, 0.5, 0.6443], ["B", "1a", 0.4974, 0, 0.8478], ["B", "1a", 0.7454, 0, 0.3617], ["B", "1b", 0.2615, 0.5, 0.7788], ["B", "1b", 0.9909, 0.5, 0.2968]], "relaxed_in": "r²SCAN", "starting_structure": "a calculated one from the Open Quantum Materials Database"}, "ground_state": {"method": "r²SCAN", "program": "dft", "energy_above_hull_meV_per_atom": 56, "magnetic_order": "ferromagnetic"}, "notes_on_the_results": {"notes": ["Spin–orbit coupling is added to the collinear state by second variation. In r²SCAN the spin moments within atomic spheres are Mn 2.21, Co1 −0.13, Co2 0.48, Co3 −0.17, B1 −0.06, B3 −0.04, B4 −0.05 μB. The magnetic atoms are taken to be those of Mn.", "The easiest direction is [1 0 0.23]. Spins along b cost 0.0258 meV per magnetic atom more, and along [−0.39 0 1], the hardest, 0.0378. The barrier between the first two is K = 0.066 MJ/m³, to within about 0.030 from the k-points and how they are summed.", "In meV per magnetic atom, the energy along b less that along [1 0 0.23] is made of +0.0393 from spin–orbit coupling in second variation with smearing, +0.0019 from removing the smearing and −0.0154 from the dipolar fields between the atoms (without a sample's shape). Half the change in each element's spin–orbit energy is Mn −0.0385, Co +0.0686, B +0.0001. That splits what two elements cause together equally between them, and would add up to the first part if second order were exact.", "Orbital moments are means over a site's atoms, projected on orthogonalised (Löwdin) atomic orbitals, in second variation, and positive where parallel to the atom's spin.", "The dipolar part is summed over the spin density of the run without spin–orbit coupling. It leaves out each atom's field on itself, taking an atom to be all the points that lie nearest to it. With touching spheres as the atoms, it would be −0.017 meV per magnetic atom, in place of −0.015.", "In its projected form, r²SCAN sees the spin density only along the direction that is being tested, so a tilt of the spins away from that direction has no exchange field.", "The finest k-mesh has 15,552 points. The directions' energies are summed on it by tetrahedra, which have no smearing but converge more slowly with the k-mesh. The density, the spin and orbital moments and the elements' shares have a Gaussian smearing of 0.1 eV. The PAW data and the cutoff, of 561 eV, are the defaults of the DFT code."]}, "run_times": {"this_property": ["r²SCAN single point (8 atoms, 576 k-points, spin-polarised): 42 s on 4 vCPUs (Intel Xeon).", "NumPy and SciPy, dipolar sum over the spin density: 3 s on 4 vCPUs (Intel Xeon).", "r²SCAN single point with force-theorem magnetic anisotropy, continued from the converged state, 2 runs (8 atoms, 576 k-points, spin-polarised): 6.0 min (4,608-point k-mesh for the non-self-consistent bands) and 17 min (15,552-point k-mesh for the non-self-consistent bands) on 4 vCPUs (Intel Xeon).", "Together these used 96 vCPU-minutes."]}}